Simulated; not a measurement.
{"formula": "RbPdVS4", "space_group": "I4/mcm", "property": "relaxed structure and formation energy", "method": {"name": "r²SCAN+rVV10", "program": "dft"}, "notes": ["A learned potential took the relaxation's first steps, and DFT finished it. No distortion of lower symmetry was looked for, except any that an order of spins or orbitals brings, so the crystal may be unstable against one.", "The hull is built from a list of measured and predicted phases of these elements, in the same method. Most of those were relaxed by a learned potential and then loosely by DFT, which in a few left the potential's cell as it was.", "In our tests the cohesive energies of 22 transition metals missed by 0.4 eV per atom on average, and a compound carries its elements' errors in proportion.", "Our list of phases has no other structure of this formula, so none was compared.", "The gap in r²SCAN+rVV10 is typically 20 to 30% too narrow, by our tests."], "values": {"formation_energy_eV_per_atom": -0.983, "energy_above_hull_meV_per_atom": 0, "cohesive_energy_eV_per_atom": 4.2, "band_gap_eV": 1.38, "gap_is_direct": false, "least_direct_gap_eV": 1.47, "density_g_per_cm3": 3.17, "volume_Å3_per_atom": 27.79, "magnetic_order": "none", "dimensions_of_bonding": 3, "is_polar": false, "nearest_neighbours_Å": {"V–S": 2.15, "Pd–S": 2.33, "Rb–S": 3.4}, "neighbours": {"Rb": "8 S at 3.40 Å", "Pd": "4 S at 2.33 Å and 2 V at 2.86 Å [PdS₄ square, angles 85 to 95°]", "V": "4 S at 2.15 Å and 2 Pd at 2.86 Å [VS₄ tetrahedron]", "S": "1 V at 2.15 Å, 1 Pd at 2.33 Å (V–S–Pd 79°) and 2 Rb at 3.40 Å"}, "lowest_mixture_of_other_formulas": [{"formula": "Rb3VS4", "space_group": "Pnma", "share_of_atoms": 0.381, "formation_energy_eV_per_atom": -1.405, "structure_is_from": "the Materials Project"}, {"formula": "PdS2", "space_group": "Pbca", "share_of_atoms": 0.257, "formation_energy_eV_per_atom": -0.343, "structure_is_from": "the Materials Project"}, {"formula": "V5S8", "space_group": "C2/m", "share_of_atoms": 0.248, "formation_energy_eV_per_atom": -1.218, "structure_is_from": "the Materials Project"}, {"formula": "PdS", "space_group": "P4_2/m", "share_of_atoms": 0.114, "formation_energy_eV_per_atom": -0.469, "structure_is_from": "the Materials Project"}], "energy_above_that_mixture_meV_per_atom": -4}, "structure": {"cell": {"a": 8.245, "c": 11.448}, "sites": [["Rb", "4a", 0, 0, 0.25], ["Pd", "4d", 0, 0.5, 0], ["V", "4b", 0, 0.5, 0.25], ["S", "16l", 0.1477, 0.6477, 0.1375]], "relaxed_in": "r²SCAN+rVV10", "before_relaxation": {"source": "a calculated one from the Open Quantum Materials Database", "space_group": "I4/mcm", "cell": {"a": 8.477, "c": 11.519}, "sites": [["Rb", "4a", 0, 0, 0.25], ["Pd", "4d", 0, 0.5, 0], ["V", "4b", 0, 0.5, 0.25], ["S", "16l", 0.1445, 0.6445, 0.1376]]}}, "notes_on_the_results": {"notes": ["Through its 4 S, Pd shares edges with 2 V. Through its 4 S, V shares edges with 2 Pd. That count leaves out Rb.", "The formation energy is relative to bcc Rb, fcc Pd (ferromagnetic in r²SCAN+rVV10, unlike the real metal; the moments lower that metal by about 10 meV per Pd atom), bcc V and orthorhombic S₈.", "The relaxed crystal is itself among the listed phases, one from OQMD.", "No moments survive from a start with parallel spins.", "The band gap is indirect, from the zone-boundary point k = (0, 0, 1) to the zone-boundary point k = (0.5, 0.5, 0). The least direct gap lies at the zone-boundary point k = (0.5, 0.5, 0). Here k is in the reciprocal axes of the conventional cell."], "on_the_method": {"known_error": "On compounds with a large volume per atom in our tests, it missed measured formation enthalpies by 0.06 eV per atom and volumes by 1.7% on average. Its competing phases and elements may have used any of our builds. Put on one zero, their energies agreed within 0.13 meV per atom in nine of ten, but about one magnetic run in fifty ended in another state."}}, "run_times": {"relaxation_and_ground_state": ["The learned potential PET-OMat, first guess at the structure, which DFT may not use (14 atoms): 10 s on 4 vCPUs (AMD EPYC).", "r²SCAN+rVV10 single point, 2 runs (14 atoms): 9 s (3×3×3 k-mesh, spin-polarised) and 10 s (5×5×5 k-mesh) on 4 vCPUs (AMD EPYC).", "r²SCAN+rVV10 relaxation (14 atoms, 3×3×3 k-mesh, 6 steps): 25 s on 4 vCPUs (Intel Xeon).", "r²SCAN+rVV10 single point with band energies (14 atoms, 3×3×3 k-mesh, bands at 37 k-points): 9 s on 16 vCPUs (AMD EPYC).", "r²SCAN+rVV10 single point with band energies, 2 runs (14 atoms, 3×3×3 k-mesh): 8 s (bands at 22 k-points) and 13 s (bands at 15 k-points) on 4 vCPUs (AMD EPYC).", "Together these used 7.4 vCPU-minutes."]}}